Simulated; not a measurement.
{"material": "amorphous Ga₀.₇Zr₀.₃O₁.₆₅ on Si", "family": "amorphous insulators on silicon, germanium and other cubic channels", "design": {"channel": "Si", "host": "Ga", "guest": "Zr", "share": 0.3, "nitrogen": 0}, "what": "one periodic stack of amorphous Ga₀.₇Zr₀.₃O₁.₆₅ and Si(001), with two interfaces", "formula": "Ga32Zr14O92Si88", "method": "A stack is periodic, with two abrupt interfaces on Si(001), and has no native oxide, interlayer, hydrogen or fixed charge. The insulator has just enough extra anions to take the electrons of the faces' cut bonds. The insulator was melted and quenched between the faces by the learned potential PET-MAD, with every mass set to 25 u, under restraints that keep the channel whole, its back bonds free of anions, the anions apart and the film unpolarised. Then r²SCAN relaxed it for up to about eight steps at one k-point, with the channel's inner planes held, and lined up the two sides by the potentials at their atoms. The insulator's edges are medians over 6 cells of the glass alone, which PET-MAD quenched and r²SCAN relaxed. They are from PBE0 with 1/ε∞ of exact exchange, in one snapshot of PET-MAD's zero-point and 300 K vibrations. The channel's edges are HSE06's at r²SCAN's lattice, with the valence edge raised as spin–orbit coupling raises r²SCAN's. The code is our DFT code, but for the channel's lattice and spin–orbit shift and the glass's ε∞, which are VASP's.", "check_against_measurements": {"summary": "This method failed its check, against internal photoemission from one group on 12 channels and photoemission from seven groups on silicon. Between channels, a change in the insulator's conduction edge over the channel's valence edge was 0.68 eV off (root mean square), where 0.5 was allowed and predicting no change gives 0.70. A change of insulator was 0.69 eV off for electrons, against 0.64, and 0.87 for holes, against 0.92. Without silica, both were about twice as far off as predicting no change. Against internal photoemission, the conduction edges of insulators other than silica lay 0.5 eV too low on silicon, on average, and 0.5 eV too high on germanium. Barriers for holes were 0.7 eV too high on average, and Al₂O₃'s and HfO₂'s on silicon 0.9 to 2.3 eV too high. Nine of the alloy channels weren't compared, SiGe among them. The channel's gap, which the barrier for electrons subtracts, is unchecked, as are the density, the permittivity and the bonds.", "properties": {}}, "caveats": ["The potential feels no long-range field, and it sets where the ions near the interface end up, and so the interface's dipole. Melting eight pairs again in r²SCAN moved their mean barriers by up to 0.7 eV, and the standard errors leave that out.", "A stack has a gap if r²SCAN gives it over 0.3 eV at its one k-point. The others are averaged in, and the mean is unsound if they are the majority.", "By our own rule, a cell is partly crystallised if its cations' strongest Bragg peak is over half a perfect crystal's. Glassy ones have 0.15 to 0.4 of it, and some lie between.", "The hybrid's gaps of these glasses can miss those of real films by about 2 eV either way. Silica's is 9.9 eV against a measured 8.9 (Afanas'ev and Stesmans, 2000)."], "this_stack": {"electron_barrier_ev": -0.021, "hole_barrier_ev": 4.206, "r2scan_gap_at_one_k_point_ev": 0.065}, "mean_of_all_stacks": {"electron_barrier_ev": 0.064, "hole_barrier_ev": 4.121, "percent_with_a_gap": 60.0}, "partly_crystallised": false, "strongest_bragg_peak_of_the_cations": 0.282, "mean_atom_of_the_channel_faces": {"bonds_to_insulator_anions": 2.0, "bonds_to_insulator_cations": 0.0, "bonds_along_the_face": 0.0, "share_with_under_four_bonds": 0.0}, "largest_force_left_ev_angstrom": 0.08, "quench_ps": 13.8, "structure_from_learned_potential": {"lattice_angstrom": [[10.88, 0.0, 0.0], [0.0, 10.88, 0.0], [0.0, 0.0, 32.146]], "sites_fractional": [["Si", 0.0304, 0.0281, 0.4201], ["Si", 0.2407, 0.2287, 0.4248], ["Si", 0.9771, 0.4849, 0.4236], ["Si", 0.2858, 0.7683, 0.4237], ["Si", 0.4906, 0.9769, 0.4266], ["Si", 0.771, 0.2793, 0.4206], ["Si", 0.5326, 0.5259, 0.424], ["Si", 0.7418, 0.7301, 0.4249], ["Si", 0.1326, 0.3792, 0.3846], ["Si", 0.3836, 0.1219, 0.3828], ["Si", 0.1354, 0.8749, 0.3824], ["Si", 0.3876, 0.6291, 0.3805], ["Si", 0.6294, 0.3825, 0.379], ["Si", 0.8807, 0.132, 0.3804], ["Si", 0.6329, 0.8755, 0.383], ["Si", 0.8778, 0.6266, 0.3798], ["Si", 0.0063, 0.2573, 0.339], ["Si", 0.2549, 0.002, 0.3389], ["Si", 0.005, 0.7541, 0.3396], ["Si", 0.2544, 0.5034, 0.3403], ["Si", 0.5018, 0.2516, 0.3395], ["Si", 0.7539, 0.003, 0.3398], ["Si", 0.508, 0.7548, 0.3382], ["Si", 0.753, 0.5046, 0.3369], ["Si", 0.125, 0.125, 0.2961], ["Si", 0.375, 0.375, 0.2961], ["Si", 0.125, 0.625, 0.2961], ["Si", 0.375, 0.875, 0.2961], ["Si", 0.625, 0.125, 0.2961], ["Si", 0.875, 0.375, 0.2961], ["Si", 0.625, 0.625, 0.2961], ["Si", 0.875, 0.875, 0.2961], ["Si", 0.0, 0.0, 0.2538], ["Si", 0.25, 0.25, 0.2538], ["Si", 0.0, 0.5, 0.2538], ["Si", 0.25, 0.75, 0.2538], ["Si", 0.5, 0.0, 0.2538], ["Si", 0.75, 0.25, 0.2538], ["Si", 0.5, 0.5, 0.2538], ["Si", 0.75, 0.75, 0.2538], ["Si", 0.125, 0.375, 0.2115], ["Si", 0.375, 0.125, 0.2115], ["Si", 0.125, 0.875, 0.2115], ["Si", 0.375, 0.625, 0.2115], ["Si", 0.625, 0.375, 0.2115], ["Si", 0.875, 0.125, 0.2115], ["Si", 0.625, 0.875, 0.2115], ["Si", 0.875, 0.625, 0.2115], ["Si", 0.0, 0.25, 0.1692], ["Si", 0.25, 0.0, 0.1692], ["Si", 0.0, 0.75, 0.1692], ["Si", 0.25, 0.5, 0.1692], ["Si", 0.5, 0.25, 0.1692], ["Si", 0.75, 0.0, 0.1692], ["Si", 0.5, 0.75, 0.1692], ["Si", 0.75, 0.5, 0.1692], ["Si", 0.125, 0.125, 0.1269], ["Si", 0.375, 0.375, 0.1269], ["Si", 0.125, 0.625, 0.1269], ["Si", 0.375, 0.875, 0.1269], ["Si", 0.625, 0.125, 0.1269], ["Si", 0.875, 0.375, 0.1269], ["Si", 0.625, 0.625, 0.1269], ["Si", 0.875, 0.875, 0.1269], ["Si", 0.0085, 0.9962, 0.0836], ["Si", 0.2469, 0.2504, 0.0807], ["Si", 0.0036, 0.4997, 0.0829], ["Si", 0.2479, 0.7482, 0.0819], ["Si", 0.4915, 0.0095, 0.0848], ["Si", 0.7496, 0.2497, 0.0834], ["Si", 0.5057, 0.4969, 0.0838], ["Si", 0.7473, 0.7493, 0.0864], ["Si", 0.1261, 0.3797, 0.0357], ["Si", 0.3683, 0.1218, 0.0359], ["Si", 0.1208, 0.8694, 0.0353], ["Si", 0.3865, 0.6263, 0.0419], ["Si", 0.625, 0.3718, 0.0379], ["Si", 0.8892, 0.1307, 0.0441], ["Si", 0.6227, 0.8828, 0.0484], ["Si", 0.8683, 0.6233, 0.0438], ["Si", 0.9763, 0.2702, 0.9938], ["Si", 0.2713, 0.966, 0.9912], ["Si", 0.9503, 0.7708, 0.9982], ["Si", 0.2824, 0.4898, 0.9974], ["Si", 0.4776, 0.2689, 0.9944], ["Si", 0.7653, 0.9925, 0.0098], ["Si", 0.496, 0.7771, 0.0023], ["Si", 0.7717, 0.4832, 0.9973], ["O", 0.0018, 0.5518, 0.4692], ["O", 0.5995, 0.9917, 0.5844], ["O", 0.6358, 0.1787, 0.7629], ["O", 0.3031, 0.2765, 0.4674], ["O", 0.7747, 0.0934, 0.5238], ["O", 0.2063, 0.528, 0.8608], ["Ga", 0.8939, 0.1752, 0.5586], ["Ga", 0.2798, 0.4693, 0.639], ["O", 0.7094, 0.0418, 0.6744], ["Ga", 0.5612, 0.38, 0.6155], ["O", 0.945, 0.7034, 0.9532], ["O", 0.3785, 0.7835, 0.8868], ["O", 0.5878, 0.5945, 0.7744], ["O", 0.58, 0.6907, 0.5825], ["O", 0.2553, 0.5647, 0.9546], ["Zr", 0.5614, 0.5428, 0.8363], ["O", 0.8411, 0.876, 0.9876], ["O", 0.5827, 0.8581, 0.7338], ["O", 0.2621, 0.9764, 0.8428], ["O", 0.8087, 0.1655, 0.8829], ["Ga", 0.1233, 0.6523, 0.6123], ["O", 0.0303, 0.0132, 0.8814], ["Zr", 0.1055, 0.7566, 0.7321], ["Ga", 0.0441, 0.2742, 0.7949], ["O", 0.7999, 0.5498, 0.5356], ["O", 0.7683, 0.8346, 0.6345], ["Ga", 0.8415, 0.6184, 0.6823], ["O", 0.4242, 0.1639, 0.7973], ["O", 0.7338, 0.5528, 0.9546], ["O", 0.9658, 0.9733, 0.461], ["O", 0.291, 0.6191, 0.6022], ["O", 0.5446, 0.3459, 0.7178], ["O", 0.5003, 0.4562, 0.5652], ["O", 0.0314, 0.2792, 0.8579], ["O", 0.9936, 0.0405, 0.5533], ["O", 0.654, 0.6694, 0.8695], ["Ga", 0.1893, 0.9893, 0.7844], ["O", 0.2168, 0.7321, 0.789], ["O", 0.9648, 0.0184, 0.6688], ["Zr", 0.5376, 0.0155, 0.7729], ["Ga", 0.9819, 0.1631, 0.8966], ["O", 0.8767, 0.6135, 0.6257], ["Ga", 0.8733, 0.3412, 0.7348], ["O", 0.5775, 0.7432, 0.9619], ["O", 0.5383, 0.863, 0.8166], ["O", 0.3874, 0.4462, 0.7685], ["Ga", 0.1157, 0.9483, 0.6508], ["O", 0.4794, 0.8098, 0.6432], ["Ga", 0.8813, 0.4777, 0.5846], ["O", 0.8544, 0.7937, 0.8832], ["O", 0.3082, 0.2487, 0.8803], ["Ga", 0.6172, 0.1879, 0.7005], ["O", 0.9459, 0.5493, 0.8818], ["Ga", 0.1437, 0.615, 0.4974], ["O", 0.3823, 0.8766, 0.4377], ["Ga", 0.663, 0.1002, 0.6195], ["O", 0.8087, 0.7691, 0.469], ["Zr", 0.4158, 0.87, 0.7015], ["O", 0.8703, 0.3748, 0.9861], ["Ga", 0.0931, 0.4351, 0.7019], ["O", 0.7029, 0.0774, 0.9744], ["O", 0.349, 0.9314, 0.7661], ["O", 0.1461, 0.5697, 0.7381], ["Ga", 0.625, 0.1423, 0.4981], ["O", 0.8144, 0.1711, 0.6091], ["O", 0.0226, 0.2915, 0.65], ["O", 0.705, 0.0271, 0.8159], ["O", 0.0564, 0.8096, 0.6178], ["O", 0.6595, 0.9205, 0.9007], ["Ga", 0.6169, 0.8443, 0.6069], ["O", 0.8783, 0.3772, 0.4347], ["Zr", 0.4028, 0.3688, 0.5092], ["Ga", 0.1232, 0.4001, 0.5595], ["O", 0.5198, 0.2276, 0.9466], ["O", 0.4857, 0.4732, 0.4689], ["O", 0.9162, 0.4904, 0.7097], ["Ga", 0.9937, 0.7015, 0.8968], ["O", 0.7159, 0.4404, 0.601], ["O", 0.4627, 0.5023, 0.6486], ["Ga", 0.9003, 0.1821, 0.6595], ["O", 0.3761, 0.377, 0.984], ["O", 0.3839, 0.8669, 0.9878], ["Zr", 0.3653, 0.8124, 0.8258], ["O", 0.9159, 0.7707, 0.7021], ["Ga", 0.2961, 0.1557, 0.8358], ["O", 0.6063, 0.3699, 0.8152], ["Ga", 0.4469, 0.6572, 0.6178], ["Zr", 0.3175, 0.6167, 0.8986], ["Zr", 0.6623, 0.0938, 0.9149], ["O", 0.6963, 0.2452, 0.4612], ["O", 0.2508, 0.6871, 0.4634], ["O", 0.4041, 0.6852, 0.7144], ["Zr", 0.7259, 0.8519, 0.8406], ["O", 0.5578, 0.0171, 0.4688], ["O", 0.8634, 0.2888, 0.7909], ["Ga", 0.1812, 0.2347, 0.6439], ["O", 0.6375, 0.6271, 0.4377], ["Ga", 0.6753, 0.7248, 0.7505], ["O", 0.396, 0.6234, 0.8287], ["O", 0.2207, 0.4703, 0.519], ["O", 0.1673, 0.1538, 0.7967], ["Ga", 0.4956, 0.3048, 0.773], ["O", 0.1484, 0.7623, 0.8931], ["O", 0.2372, 0.3431, 0.5984], ["O", 0.0393, 0.2975, 0.7355], ["Ga", 0.8934, 0.7706, 0.6017], ["O", 0.7827, 0.7704, 0.7895], ["O", 0.247, 0.3537, 0.6813], ["Zr", 0.8934, 0.9443, 0.5153], ["O", 0.2162, 0.0741, 0.6395], ["O", 0.0409, 0.7316, 0.5209], ["O", 0.7878, 0.2539, 0.6964], ["Ga", 0.8913, 0.6654, 0.5058], ["Ga", 0.6457, 0.5475, 0.5592], ["O", 0.5696, 0.2301, 0.6409], ["O", 0.0125, 0.2108, 0.9501], ["O", 0.0907, 0.436, 0.8032], ["Ga", 0.8302, 0.9179, 0.6802], ["Ga", 0.1676, 0.9334, 0.8959], ["O", 0.6801, 0.6246, 0.7017], ["Zr", 0.5041, 0.5326, 0.72], ["O", 0.2274, 0.9958, 0.9448], ["O", 0.0441, 0.5429, 0.5766], ["O", 0.1369, 0.5557, 0.6589], ["Zr", 0.7269, 0.717, 0.9272], ["O", 0.0646, 0.9082, 0.7619], ["O", 0.4854, 0.0562, 0.7112], ["O", 0.5746, 0.1979, 0.8702], ["O", 0.9613, 0.3321, 0.5584], ["Ga", 0.4576, 0.3011, 0.8966], ["O", 0.2104, 0.8499, 0.6892], ["O", 0.8294, 0.8001, 0.551], ["O", 0.5108, 0.2347, 0.525], ["Zr", 0.7191, 0.2109, 0.8244], ["Ga", 0.0541, 0.446, 0.8608], ["O", 0.4667, 0.4726, 0.8891], ["Zr", 0.2403, 0.5441, 0.7932], ["O", 0.1324, 0.129, 0.436]]}, "structure_after_r2scan": {"lattice_angstrom": [[10.88, 0.0, 0.0], [0.0, 10.88, 0.0], [0.0, 0.0, 32.146]], "sites_fractional": [["Si", 0.0264, 0.0244, 0.4206], ["Si", 0.2351, 0.2259, 0.4247], ["Si", 0.9712, 0.481, 0.424], ["Si", 0.2798, 0.7646, 0.4237], ["Si", 0.4848, 0.9724, 0.4267], ["Si", 0.7682, 0.2731, 0.4203], ["Si", 0.5288, 0.5211, 0.4236], ["Si", 0.7362, 0.7261, 0.4247], ["Si", 0.1292, 0.3783, 0.3852], ["Si", 0.3802, 0.1204, 0.3835], ["Si", 0.1315, 0.8727, 0.3826], ["Si", 0.3835, 0.6251, 0.3811], ["Si", 0.6267, 0.378, 0.3793], ["Si", 0.8781, 0.1273, 0.3806], ["Si", 0.6295, 0.8735, 0.3836], ["Si", 0.8752, 0.6246, 0.3803], ["Si", 0.0035, 0.2549, 0.3393], ["Si", 0.2529, 0.0001, 0.3391], ["Si", 0.0026, 0.7518, 0.3395], ["Si", 0.2518, 0.5011, 0.3402], ["Si", 0.4991, 0.249, 0.3395], ["Si", 0.7512, 0.0002, 0.3397], ["Si", 0.5052, 0.7519, 0.3386], ["Si", 0.7504, 0.502, 0.3373], ["Si", 0.125, 0.125, 0.2961], ["Si", 0.375, 0.375, 0.2961], ["Si", 0.125, 0.625, 0.2961], ["Si", 0.375, 0.875, 0.2961], ["Si", 0.625, 0.125, 0.2961], ["Si", 0.875, 0.375, 0.2961], ["Si", 0.625, 0.625, 0.2961], ["Si", 0.875, 0.875, 0.2961], ["Si", 0.0, 0.0, 0.2538], ["Si", 0.25, 0.25, 0.2538], ["Si", 0.0, 0.5, 0.2538], ["Si", 0.25, 0.75, 0.2538], ["Si", 0.5, 0.0, 0.2538], ["Si", 0.75, 0.25, 0.2538], ["Si", 0.5, 0.5, 0.2538], ["Si", 0.75, 0.75, 0.2538], ["Si", 0.125, 0.375, 0.2115], ["Si", 0.375, 0.125, 0.2115], ["Si", 0.125, 0.875, 0.2115], ["Si", 0.375, 0.625, 0.2115], ["Si", 0.625, 0.375, 0.2115], ["Si", 0.875, 0.125, 0.2115], ["Si", 0.625, 0.875, 0.2115], ["Si", 0.875, 0.625, 0.2115], ["Si", 0.0, 0.25, 0.1692], ["Si", 0.25, 0.0, 0.1692], ["Si", 0.0, 0.75, 0.1692], ["Si", 0.25, 0.5, 0.1692], ["Si", 0.5, 0.25, 0.1692], ["Si", 0.75, 0.0, 0.1692], ["Si", 0.5, 0.75, 0.1692], ["Si", 0.75, 0.5, 0.1692], ["Si", 0.125, 0.125, 0.1269], ["Si", 0.375, 0.375, 0.1269], ["Si", 0.125, 0.625, 0.1269], ["Si", 0.375, 0.875, 0.1269], ["Si", 0.625, 0.125, 0.1269], ["Si", 0.875, 0.375, 0.1269], ["Si", 0.625, 0.625, 0.1269], ["Si", 0.875, 0.875, 0.1269], ["Si", 0.0067, 0.9968, 0.0838], ["Si", 0.2456, 0.2507, 0.0816], ["Si", 0.0018, 0.5003, 0.0834], ["Si", 0.2461, 0.7491, 0.0823], ["Si", 0.4908, 0.0094, 0.0853], ["Si", 0.7483, 0.2503, 0.084], ["Si", 0.5037, 0.4979, 0.0842], ["Si", 0.7466, 0.7496, 0.0866], ["Si", 0.1224, 0.3779, 0.0368], ["Si", 0.3649, 0.121, 0.0369], ["Si", 0.1173, 0.8684, 0.0355], ["Si", 0.3826, 0.626, 0.0425], ["Si", 0.622, 0.3713, 0.0388], ["Si", 0.8857, 0.1301, 0.0448], ["Si", 0.6201, 0.8815, 0.0488], ["Si", 0.8659, 0.6227, 0.0439], ["Si", 0.9717, 0.2699, 0.9957], ["Si", 0.2682, 0.9662, 0.993], ["Si", 0.9465, 0.77, 0.9986], ["Si", 0.2774, 0.4875, 0.9997], ["Si", 0.4721, 0.2694, 0.997], ["Si", 0.7625, 0.9912, 0.0108], ["Si", 0.491, 0.7768, 0.0036], ["Si", 0.7677, 0.4813, 0.9989], ["O", 0.9906, 0.5468, 0.4707], ["O", 0.5788, 0.9853, 0.5862], ["O", 0.6178, 0.1737, 0.7649], ["O", 0.295, 0.2726, 0.4682], ["O", 0.7716, 0.0803, 0.5243], ["O", 0.1967, 0.5225, 0.8636], ["Ga", 0.8822, 0.1667, 0.5596], ["Ga", 0.2615, 0.4617, 0.6417], ["O", 0.6913, 0.0384, 0.6752], ["Ga", 0.5447, 0.3757, 0.6173], ["O", 0.9383, 0.7026, 0.953], ["O", 0.3711, 0.7787, 0.8899], ["O", 0.5707, 0.591, 0.7766], ["O", 0.5615, 0.684, 0.5856], ["O", 0.2446, 0.5622, 0.9567], ["Zr", 0.5494, 0.5407, 0.8391], ["O", 0.8376, 0.8754, 0.9876], ["O", 0.5644, 0.854, 0.7359], ["O", 0.2497, 0.9767, 0.8458], ["O", 0.7946, 0.1616, 0.8843], ["Ga", 0.1034, 0.646, 0.616], ["O", 0.0186, 0.0108, 0.8844], ["Zr", 0.0827, 0.7549, 0.7365], ["Ga", 0.0284, 0.2707, 0.7978], ["O", 0.7851, 0.5453, 0.5381], ["O", 0.747, 0.8248, 0.6375], ["Ga", 0.8245, 0.6115, 0.6853], ["O", 0.4083, 0.1611, 0.7997], ["O", 0.727, 0.5478, 0.9554], ["O", 0.9631, 0.9696, 0.4622], ["O", 0.2722, 0.614, 0.6068], ["O", 0.5263, 0.3408, 0.72], ["O", 0.4862, 0.4494, 0.5666], ["O", 0.0167, 0.2759, 0.8603], ["O", 0.9879, 0.0353, 0.5564], ["O", 0.6421, 0.6663, 0.8716], ["Ga", 0.1751, 0.9882, 0.7878], ["O", 0.1991, 0.7291, 0.7929], ["O", 0.9424, 0.0094, 0.6708], ["Zr", 0.5197, 0.011, 0.7751], ["Ga", 0.9666, 0.1601, 0.8993], ["O", 0.8635, 0.6058, 0.6288], ["Ga", 0.8579, 0.3326, 0.7368], ["O", 0.5715, 0.7395, 0.963], ["O", 0.5194, 0.8605, 0.8188], ["O", 0.3714, 0.4427, 0.7707], ["Ga", 0.0949, 0.9416, 0.6538], ["O", 0.4587, 0.8065, 0.6455], ["Ga", 0.867, 0.4701, 0.5866], ["O", 0.8435, 0.7921, 0.8833], ["O", 0.2965, 0.2518, 0.8823], ["Ga", 0.5986, 0.1827, 0.7025], ["O", 0.9371, 0.5514, 0.8807], ["Ga", 0.132, 0.6141, 0.4978], ["O", 0.3769, 0.8718, 0.4379], ["Ga", 0.6435, 0.0957, 0.6202], ["O", 0.7989, 0.764, 0.4699], ["Zr", 0.3956, 0.8647, 0.7041], ["O", 0.8677, 0.3754, 0.9863], ["Ga", 0.0779, 0.4339, 0.7063], ["O", 0.7003, 0.0769, 0.9751], ["O", 0.3312, 0.9282, 0.7686], ["O", 0.1299, 0.5687, 0.7412], ["Ga", 0.6239, 0.1335, 0.4979], ["O", 0.7958, 0.1642, 0.6093], ["O", 0.0007, 0.28, 0.6512], ["O", 0.6868, 0.0226, 0.8174], ["O", 0.0364, 0.8033, 0.6206], ["O", 0.6473, 0.9177, 0.9022], ["Ga", 0.5967, 0.8387, 0.6091], ["O", 0.8743, 0.3719, 0.4348], ["Zr", 0.3982, 0.3627, 0.5089], ["Ga", 0.1098, 0.3987, 0.5606], ["O", 0.5124, 0.2248, 0.9488], ["O", 0.4793, 0.4678, 0.4685], ["O", 0.8988, 0.484, 0.7128], ["Ga", 0.9849, 0.7028, 0.8968], ["O", 0.7002, 0.4376, 0.604], ["O", 0.4466, 0.4968, 0.6509], ["Ga", 0.8777, 0.1728, 0.6606], ["O", 0.3724, 0.3776, 0.9839], ["O", 0.3811, 0.8675, 0.9877], ["Zr", 0.3481, 0.8095, 0.8299], ["O", 0.8972, 0.7641, 0.7054], ["Ga", 0.2819, 0.1547, 0.839], ["O", 0.5932, 0.368, 0.8166], ["Ga", 0.4285, 0.6523, 0.6212], ["Zr", 0.3083, 0.6119, 0.9018], ["Zr", 0.6483, 0.0903, 0.9175], ["O", 0.6957, 0.236, 0.4612], ["O", 0.2397, 0.6875, 0.4643], ["O", 0.3881, 0.6801, 0.7163], ["Zr", 0.7092, 0.8481, 0.8434], ["O", 0.5492, 0.011, 0.4696], ["O", 0.8489, 0.2795, 0.7927], ["Ga", 0.16, 0.2287, 0.6467], ["O", 0.6329, 0.6224, 0.4378], ["Ga", 0.6573, 0.7215, 0.753], ["O", 0.3831, 0.6208, 0.831], ["O", 0.2087, 0.47, 0.5209], ["O", 0.1535, 0.1524, 0.7994], ["Ga", 0.4803, 0.3014, 0.7756], ["O", 0.1404, 0.7633, 0.8927], ["O", 0.2168, 0.3379, 0.6013], ["O", 0.0248, 0.2938, 0.7379], ["Ga", 0.8726, 0.7632, 0.6045], ["O", 0.7652, 0.7681, 0.7915], ["O", 0.227, 0.3475, 0.6841], ["Zr", 0.9005, 0.9307, 0.5172], ["O", 0.196, 0.0678, 0.6441], ["O", 0.025, 0.7335, 0.5198], ["O", 0.77, 0.2475, 0.6985], ["Ga", 0.8765, 0.6577, 0.5065], ["Ga", 0.6308, 0.5432, 0.5619], ["O", 0.5522, 0.2256, 0.6423], ["O", 0.0061, 0.2099, 0.9515], ["O", 0.0802, 0.4311, 0.8056], ["Ga", 0.8076, 0.9103, 0.6831], ["Ga", 0.1566, 0.9338, 0.8996], ["O", 0.663, 0.6193, 0.7043], ["Zr", 0.4892, 0.5279, 0.7223], ["O", 0.2249, 0.9986, 0.9461], ["O", 0.0282, 0.5412, 0.5776], ["O", 0.1163, 0.5452, 0.6612], ["Zr", 0.7217, 0.7128, 0.93], ["O", 0.0488, 0.9083, 0.7659], ["O", 0.4685, 0.0508, 0.7135], ["O", 0.561, 0.1965, 0.8722], ["O", 0.9481, 0.3265, 0.5605], ["Ga", 0.4462, 0.2994, 0.9002], ["O", 0.1877, 0.8431, 0.6929], ["O", 0.8159, 0.7948, 0.5534], ["O", 0.5113, 0.2323, 0.5241], ["Zr", 0.7033, 0.2059, 0.8268], ["Ga", 0.0448, 0.4416, 0.8636], ["O", 0.4553, 0.4701, 0.8913], ["Zr", 0.2271, 0.542, 0.7962], ["O", 0.1274, 0.1262, 0.4365]]}, "definitions": "The barrier for holes is the channel's valence edge less the insulator's, and that for electrons is the insulator's conduction edge less the channel's. By our own rule, the glass's valence edge passes over one filled level for every 20 anions, which in oxides usually puts it 0.2 to 0.7 eV under the highest, and with nitrogen can put it further. Its conduction edge passes over up to as many empty levels that are spread over fewer than ten atoms.", "run_times": ["r²SCAN and HSE06 on the channel's crystal in our DFT code (8 atoms): 26 s on 16 vCPUs (Intel Xeon).", "melt, quench and vibrations of the glass with PET-MAD, 6 runs (114 atoms): 2,698 to 2,878 s each on 4 vCPUs (AMD EPYC).", "r²SCAN relaxation of the glass in our DFT code, 6 runs (114 atoms): 90 to 799 s each on 16 vCPUs (AMD EPYC, Intel Xeon).", "levels of the glass in our DFT code, once with HSE06 and twice with dielectric-dependent PBE0, 6 runs (114 atoms): 331 to 737 s each on 16 vCPUs (AMD EPYC, Intel Xeon).", "melt and quench of the insulator on the channel with PET-MAD, 10 runs (226 atoms): 751 to 1,454 s each on 16 vCPUs (AMD EPYC, Intel Xeon).", "r²SCAN relaxation of the stack in our DFT code, 10 runs (226 atoms): 210 to 406 s each on 16 vCPUs (AMD EPYC, Intel Xeon)."]}